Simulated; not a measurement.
{"formula": "Ag3InGa2Se6", "space_group": "I-4", "property": "surface energy and band edges", "of": {"face": "(1 1 0)", "terminations": ["3 Se, with Ag3In2Ga at 0.14 Å beneath it as cut", "Se, with Ag3Ga3Se4 at 0.13 Å beneath it as cut"]}, "method": {"name": "r²SCAN+rVV10 on a slab, with HSE06 for the band edges that are marked so", "program": "dft", "known_error": "In our tests on ten faces, ionisation energies were on average 0.4 eV off in HSE06 and 0.8 in r²SCAN, and up to 1.1 and 1.7 too low (MgO), and seven faces' affinities 0.3 and 0.4 eV off on average, and up to 0.9 and 1.2; the surface energy is untested."}, "notes": ["The cut breaks 4.2 Ag–Se (2.62 to 2.65 Å), 2.8 Ga–Se (2.41 to 2.42 Å) and 1.4 In–Se (2.59 Å) bonds per nm², for the two new faces together.", "The slab's two sides differ, so its energy and stress are their means, and any pair of numbers is in the order of the terminations.", "The slab is bare and stoichiometric. A learned potential (PET-OMat) chose its cut and starting positions, from which r²SCAN+rVV10 relaxed it, with its middle held. A reconstruction may have been missed.", "The remaining notes are on the crystal's structure and ground state.", "r²SCAN+rVV10 puts Cu's and Ag's filled d levels too high, so such a compound's gap is typically 0.6 to 1.1 eV too narrow, and can close."], "values": {"mean_surface_energy_J_per_m2": 0.47, "ionisation_energy_eV": [5.65, 5.68], "electron_affinity_eV": [4.97, 5.0], "ionisation_energy_hse06_eV": [6.0, 6.03], "electron_affinity_hse06_eV": [4.73, 4.77], "mean_tensile_surface_stress_averaged_over_directions_N_per_m": 0.7, "outer_atoms_move_out_from_slab_middle_A": [{"Se": 0.43}, {"Se": 0.38}]}, "structure": {"cell": {"a": 6.027, "c": 33.686}, "sites": [["Ag", "2a", 0, 0, 0], ["Ag", "2c", 0, 0.5, 0.25], ["Ag", "4e", 0, 0, 0.3364], ["Ag", "4f", 0, 0.5, 0.5798], ["In", "4e", 0, 0, 0.166], ["Ga", "2b", 0, 0, 0.5], ["Ga", "2d", 0, 0.5, 0.75], ["Ga", "4f", 0, 0.5, 0.0804], ["Se", "8g", 0.2189, 0.2512, 0.46], ["Se", "8g", 0.229, 0.2606, 0.1204], ["Se", "8g", 0.2341, 0.2666, 0.7904]], "relaxed_in": "r²SCAN+rVV10", "starting_structure": "a calculated one from the Materials Project", "slab": {"atoms": 120, "thickness_A": 21.3, "surface_cell": {"a": 8.52, "b": 17.37, "gamma": 104.2}}}, "ground_state": {"method": "r²SCAN+rVV10", "program": "dft", "energy_above_hull_meV_per_atom": 1, "magnetic_order": "none"}, "run_times": {"this_property": ["The learned potential PET-OMat, first guess at the structure, which DFT may not use (24 atoms): 14 s on 4 vCPUs (AMD EPYC).", "The learned potential PET-OMat, screening and relaxations of candidate slabs, 4 runs: from 55 s (at most 128 atoms, 1 face) to 6.1 min (at most 128 atoms, 12 faces) on 16 vCPUs, summing to 12 min.", "r²SCAN+rVV10 single point, 18 runs (cell with vacuum): from 24 s (48 atoms, 3 k-points) to 11 min (120 atoms, 10 k-points) on 16 vCPUs, summing to 74 min.", "r²SCAN+rVV10 single point, 4 runs: from 1.8 min (24 atoms, 64 k-points) to 6.2 min (48 atoms, 10 k-points, cell with vacuum) on 4 vCPUs, summing to 15 min.", "r²SCAN+rVV10 single point (48 atoms, 10 k-points, cell with vacuum): 5 s on one H100 GPU.", "r²SCAN+rVV10 relaxation in a fixed cell (48 atoms, 8 k-points, cell with vacuum, 5 steps): 90 s on 16 vCPUs (AMD EPYC).", "r²SCAN+rVV10 relaxation in a fixed cell (48 atoms, 8 k-points, cell with vacuum, 5 steps): 6 s on one H100 GPU.", "r²SCAN+rVV10 relaxation in a fixed cell, 8 runs (cell with vacuum): from 3.3 min (72 atoms, 6 k-points, 6 steps) to 14 min (120 atoms, 6 k-points, 6 steps) on 16 vCPUs (Intel Xeon), summing to 59 min.", "r²SCAN+rVV10 single point with band energies, 6 runs: from 38 s (24 atoms, 49 k-points, bands at 1 k-point) to 21 min (120 atoms, 8 k-points, bands at 17 k-points, cell with vacuum) on 16 vCPUs (Intel Xeon), summing to 60 min.", "r²SCAN+rVV10 single point with band energies (24 atoms, 25 k-points, bands at 1 k-point): 45 s on 4 vCPUs (Intel Xeon).", "HSE06 single point (24 atoms, 25 k-points): 70 s on 32 vCPUs (Intel Xeon).", "HSE06 single point, 5 runs (cell with vacuum): from 4.0 min (72 atoms, 2 k-points) to 12 min (72 atoms, 3 k-points) on 16 vCPUs (Intel Xeon), summing to 32 min.", "Together these used 65 vCPU-hours and 11 s of an H100.", "These runs were for 5 cuts of its faces together."]}}